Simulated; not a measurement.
{"formula": "Sr2Pd4AuGe3", "space_group": "P-4m2", "property": "plasma frequency and Fermi velocity", "method": {"name": "r²SCAN", "program": "The DFT code and BoltzTraP2 26.3.1", "known_error": "In our tests on 28 metals, its plasma frequencies missed the measured ones by 13% in the median and were mostly too high, most of all in the magnets Fe and FeSn, at 1.7 and 2.6 times the measured."}, "notes": ["BoltzTraP2 interpolated the bands from 115 irreducible k-points. The sums over the Fermi surface are at 300 K, without spin–orbit coupling. The plasma frequency is Drude's, unscreened. All electrons are taken to have one mean free path λ, which isn't calculated. Correlations that make electrons heavier are left out."], "values": {"plasma_frequency_eV": 4.6, "rms_fermi_velocity_1e5_m_per_s": 6.06, "resistivity_times_mean_free_path_1e-16_ohm_m2": 14.5, "lowest_plasma_frequency_eV": 3.16, "highest_plasma_frequency_eV": 5.18, "resistivity_times_mean_free_path_along_best_axis_1e-16_ohm_m2": 11.5, "resistivity_times_mean_free_path_along_worst_axis_1e-16_ohm_m2": 30.5}, "structure": {"cell": {"a": 4.418, "c": 10.331}, "sites": [["Sr", "2g", 0, 0.5, 0.2548], ["Pd", "1a", 0, 0, 0], ["Pd", "1b", 0.5, 0.5, 0], ["Pd", "2g", 0, 0.5, 0.6457], ["Au", "1c", 0.5, 0.5, 0.5], ["Ge", "1d", 0, 0, 0.5], ["Ge", "2g", 0, 0.5, 0.8825]], "relaxed_in": "r²SCAN", "starting_structure": "a calculated one from the Alexandria database"}, "ground_state": {"method": "r²SCAN", "program": "dft", "energy_above_hull_meV_per_atom": 51, "magnetic_order": "none"}, "notes_on_the_results": {"notes": ["The plasma frequency is 5.18 eV in the ab plane and 3.16 along c, with a root mean square of 4.60. On their own k-mesh, these sums have 0.44 states per eV and atom at the Fermi level.", "The resistivity times λ is 11.5 × 10⁻¹⁶ Ω m² in the ab plane and 30.5 along c, with a harmonic mean of 14.5."]}, "run_times": {"this_property": ["r²SCAN single point with band energies (10 atoms, 256 k-points, bands at 50 k-points): 35 s on 4 vCPUs (Intel Xeon).", "r²SCAN single point with band energies, 2 runs (10 atoms, 256 k-points): 17 s (bands at 115 k-points) and 33 s (bands at 320 k-points) on 16 vCPUs (AMD EPYC).", "BoltzTraP2, band interpolation and Boltzmann transport, 2 runs (10 atoms, 7 bands): 5 s (50 irreducible k-points) and 6 s (115 irreducible k-points) on 4 vCPUs (AMD EPYC).", "Together these used 16 vCPU-minutes."]}}